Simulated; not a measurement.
{"formula": "Fe2SbCl8", "space_group": "C2/m", "property": "magnetic ordering temperature, exchange couplings and magnons", "method": {"name": "r²SCAN+U+rVV10 (U = 2.5 eV on Fe) fit to collinear orders' energies, with a classical Monte Carlo", "program": "The DFT code and UppASD 6.0.2", "known_error": "On oxides and fluorides with a U it was mostly too low, and came within a quarter of the measured ordering temperature for 7 of 9 in our first test but only 1 of 11 in a second, where it gave 0.1 to 2 times the measured one, and it was far too high for a ferromagnetic iodide."}, "notes": ["The couplings are from the energies of collinear orders, with the relaxed crystal held. 19 runs were made, in cells of up to 22 atoms. The k-meshes have 32 to 72 points.", "The Curie–Weiss temperature is much rougher than an ordering temperature, and can have the wrong sign where couplings compete.", "A coupling's neighbours are the number of such pairs that an atom of its first site has, on average.", "With the same couplings, quantum spins S would have mean-field and Curie–Weiss temperatures (S + 1)/S times as large as these classical ones.", "With a U the couplings and magnons may still be too strong. Classical spins order too low, which can hide that in the temperature.", "The values leave out spin–orbit coupling.", "The remaining notes are on the crystal's structure and ground state.", "In our tests on five chlorides and bromides, the gap in r²SCAN with a U was up to 1.5 eV too narrow.", "r²SCAN+U+rVV10 can choose the wrong magnetic order, or give one to a crystal that really has none."], "caution": "Some of these results are doubtful; see the notes after them.", "structure": {"cell": {"a": 12.993, "b": 7.312, "c": 6.219, "beta": 94.71}, "sites": [["Fe", "4i", 0.1872, 0, 0.6125], ["Sb", "2a", 0, 0, 0], ["Cl", "4i", 0.1768, 0, 0.2422], ["Cl", "4i", 0.3485, 0, 0.7358], ["Cl", "8j", 0.0874, 0.2295, 0.749]], "relaxed_in": "r²SCAN+U+rVV10 (U = 2.5 eV on Fe)", "starting_structure": "a calculated one from the Alexandria database"}, "values": {"neel_temperature_K": null, "mean_field_temperature_K": 205, "curie_weiss_temperature_K": 66, "model_keeps_the_order": true, "magnon_bandwidth_meV": 39, "fastest_magnon_speed_km_per_s": 7.5, "mean_spins_with_what_they_induce_μB": {"Fe": 4.5}, "chief_couplings": [{"pair": "Fe–Fe", "distance_Å": 6.22, "neighbours": 2, "spins": "opposed", "J_meV": -8.9}, {"pair": "Fe–Fe", "distance_Å": 7.12, "neighbours": 1, "spins": "parallel", "J_meV": 35.0}]}, "ground_state": {"method": "r²SCAN+U+rVV10", "program": "dft", "energy_above_hull_meV_per_atom": 129, "magnetic_order": "antiferromagnetic"}, "notes_on_the_results": {"notes": ["Those differ slightly, which adds to the error of any difference between the runs, and can by itself fail a check.", "They are fitted to E = −Σ J e·e over pairs of unit vectors, so a positive J favours parallel spins. There are 7 couplings, out to 7.5 Å, which take in those of longer bonds. Of the couplings, 5 are too small to tell from none, and taken as none. The fit misses the energies by 3.2 meV per spin, where those energies span 55 meV per spin. So large a misfit could hide weak couplings that matter, so the results are rough.", "All of one atom's couplings add up to: Fe +52.9 meV. In such a sum each counts as positive where it favours this order. In the model, parallel spins lie 18 meV per spin above this order, with the structure held.", "In the model this order is stable against every small turn, so no spiral, canting or other order lies lower.", "In a classical Monte Carlo (UppASD) it orders at 6.4 K, against 205 K in mean field. Its couplings of over a twentieth of the strongest join the spins only into chains. The Monte Carlo's figure then rests on what little holds the order together, and on the shape of the sample that was simulated, so it isn't given as a value. Whether and where the real crystal orders would also depend on quantum fluctuations and on the anisotropy, which is left out.", "The magnons are from linear spin-wave theory without anisotropy. The long waves' speed in the slowest direction couldn't be settled."]}, "run_times": {"this_property": ["r²SCAN+U+rVV10 single point, 18 runs (spin-polarised): from 11 s (11 atoms, 72 k-points) to 59 s (22 atoms, 32 k-points) on 16 vCPUs (Intel Xeon), summing to 7.1 min.", "r²SCAN+U+rVV10 single point (22 atoms, 32 k-points, spin-polarised): 2.1 min on 16 vCPUs (Intel Xeon).", "UppASD, classical Heisenberg Monte Carlo temperature scan with the model's ground state and spin waves (4 spins and 6 couplings per cell, supercells of some thousands of spins): 33 s on 16 vCPUs (AMD EPYC).", "Together these used 2.6 vCPU-hours."]}}